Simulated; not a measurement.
{"formula": "YAgSi", "space_group": "P-62m", "property": "vacancy", "of": {"defect": "Y vacancy", "charge": 0}, "method": {"name": "r²SCAN supercell, relaxed in a fixed cell", "program": "dft", "known_error": "In 25 pure metals the vacancy's energy was 0.3 eV from the measured one on average and up to 1.1 eV off; no alloy or metallic compound was checked, and of magnetic compounds only two oxides, whose O vacancies were 0.3 and 0.9 eV too high."}, "notes": ["It is in a supercell of 54 atoms that repeats every 10.9 Å.", "In the compound the chemical potential of Y is at most its element's, and wherever it is lower, the vacancy costs less by as much."], "values": {"formation_energy_with_its_atom_put_in_its_element_eV": 4.09, "the_same_with_no_atom_moved_eV": 4.25, "element_as": "hcp Y (space group P6_3/mmc, ferromagnetic in r²SCAN, unlike the real metal; the moments lower that metal by about 40 meV per Y atom)", "change_of_net_moment_muB": 0.0}, "structure": {"cell": {"a": 7.041, "c": 4.191}, "sites": [["Y", "3f", 0.4173, 0, 0], ["Ag", "3g", 0.7503, 0, 0.5], ["Si", "1a", 0, 0, 0], ["Si", "2d", "1/3", "2/3", 0.5]], "relaxed_in": "r²SCAN", "starting_structure": "a calculated one from the Materials Project"}, "ground_state": {"method": "r²SCAN", "program": "dft", "energy_above_hull_meV_per_atom": 0, "magnetic_order": "none"}, "notes_on_the_results": {"notes": ["Relaxing moves the nearest atoms: 5 Si by between 0.09 Å inwards and 0.01 Å outwards; 6 Ag by 0.04 Å inwards on average.", "A learned potential (PET-OMat) gave DFT its first guess, and found no other low minimum by pushing the atoms around this vacancy."]}, "run_times": {"this_property": ["The learned potential PET-OMat, relaxations of a supercell with a vacancy (53 atoms, 1 defect position): 22 s on 16 vCPUs (Intel Xeon).", "r²SCAN relaxation in a fixed cell, 2 runs (3×3×3 k-mesh, 4 steps): 49 s (53 atoms) and 54 s (54 atoms) on 16 vCPUs (AMD EPYC).", "r²SCAN single point, 5 runs: from 30 s (53 atoms, 3×3×3 k-mesh) to 2.2 min (53 atoms, 175 k-points) on 16 vCPUs (AMD EPYC), summing to 6.6 min.", "r²SCAN single point (9 atoms, 162 k-points): 11 s on 4 vCPUs (AMD EPYC).", "Together these used 2.3 vCPU-hours.", "Its runs, timed or not, include those on the perfect crystal, but not any shared ones behind its element's energy."]}}